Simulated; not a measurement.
{"formula": "NaAgCuF6", "space_group": "P4_2nm", "property": "altermagnetism and spin splitting", "method": {"name": "r²SCAN+U (U = 3 eV on Cu)", "program": "dft", "known_error": "Its classing of a given order agreed with a second analysis for all 137 antiferromagnets in our tests, and r²SCAN overstated the largest splitting by 40% in the one metal that we set against photoemission (Yang et al., arXiv:2405.12575)."}, "notes": ["In the calculated order, spins are parallel out to 3.35 Å, and opposed in all of the Ag–Cu pairs at 3.77 Å and in none of the Ag–Ag pairs at 4.82 Å. The real crystal's pattern can be another.", "The remaining notes are on the crystal's structure and ground state.", "r²SCAN+U can choose the wrong magnetic order, or give one to a crystal that really has none.", "Where Cu is beyond divalent, the gap and the moments can be false: r²SCAN with a U gave both to LaCuO₃, whose films are paramagnetic metals (Wang et al., arXiv:2504.07369, 2025)."], "caution": "The crystal's structure or ground state is in some doubt; see the notes after the results.", "structure": {"cell": {"a": 4.823, "c": 9.902}, "sites": [["Na", "2a", 0, 0, 0], ["Ag", "2a", 0, 0, 0.3273], ["Cu", "2a", 0, 0, 0.6652], ["F", "4c", 0.1816, 0.1816, 0.5218], ["F", "4c", 0.195, 0.195, 0.8108], ["F", "4c", 0.2262, 0.2262, 0.1676]], "relaxed_in": "r²SCAN+U (U = 3 eV on Cu)", "starting_structure": "a calculated one from the Alexandria database"}, "values": {"is_altermagnet": true, "largest_spin_moment_within_a_sphere_μB": 1.15, "wave_type": "d", "mean_splitting_in_the_top_1_eV_of_filled_states_eV": 0.058, "mean_splitting_in_the_bottom_1_eV_of_empty_states_eV": 0.075, "largest_splitting_in_those_filled_states_eV": 0.253, "is_clearly_below_other_sorts_of_order": true, "best_other_order_less_best_altermagnet_meV_per_magnetic_atom": 3.0}, "ground_state": {"method": "r²SCAN+U", "program": "dft", "energy_above_hull_meV_per_atom": 64, "magnetic_order": "antiferromagnetic"}, "notes_on_the_results": {"notes": ["It is an altermagnet, of d-wave type. No translation or inversion takes one spin's atoms to the other's, but a fourfold screw rotation does. So the two spins' bands are split, with a sign that changes across two surfaces through Γ. Of the orders that were searched, the best that isn't an altermagnet lies 3 meV per Ag or Cu atom higher. That compares the best order of each sort on the structure and k-points of the search's rougher runs, and so leaves out what each gains by relaxing. An order that alternates from cell to cell is no altermagnet. For each of the 5 distinct ways to double the cell, the one that is most like this order was also run, with no atom moved from this order's own relaxed structure. The lowest of those, which alternates across the (001) planes, lies 5.4 meV per Ag or Cu atom higher. The energy that is given for the best other order counts the lowest of the doubled cells too.", "The splittings leave out spin–orbit coupling, and are between each band and the same band of the other spin at its k-point. A mean splitting is over a mesh of 1,009 k-points that is skewed to keep off the planes where symmetry allows no splitting. The largest splitting found in the top 1 eV of the filled states is 0.25 eV, between −0.59 and −0.34 eV from the valence top, at a point near k = (0.28, 0.28, 0.5). Bands are paired in order of energy, which understates a splitting where they cross. Here k is in the reciprocal axes of the conventional cell.", "The remaining notes are on the crystal's structure and ground state.", "The crystal has moments on Ag, which has no U, and in our tests on such compounds the gap in r²SCAN+U was typically a third of HSE06's."]}, "run_times": {"this_property": ["r²SCAN+U single point with band energies (18 atoms, 192 k-points, bands at 504 k-points, spin-polarised): 2.2 min on 16 vCPUs (Intel Xeon).", "r²SCAN+U single point, 6 runs (spin-polarised): from 26 s to 2.1 min (both of those: 36 atoms, 64 k-points) on 16 vCPUs (Intel Xeon), summing to 5.6 min.", "Together these used 2.1 vCPU-hours."]}}